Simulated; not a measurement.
{"material": "amorphous SiO₂/largely crystalline HfO₂ with an oxide layer of 75% B and 25% In", "family": "dipole layers between amorphous silica and largely crystalline hafnia", "design": {"dopant": "B", "codopant": "In", "share": 25}, "added_cations_1e14_per_cm2": {"B": 5.44, "In": 1.81}, "method": "Learned potentials made this structure. NEP89 quenched the two films, and PET-MAD relaxed them, and then, with every mass set to 25 u, melted the middle of the stack at 5000 K, held it at 3200 K for 4.5 ps, cooled it to 1400 K in 9 ps and then to 100 K, and relaxed it. r²SCAN at 500 eV (PAW, Γ point, dipole correction) then relaxed it for up to 12 steps, towards 0.12 eV/Å. Atoms tagged 0 stayed where the potentials put them, and those tagged 2 moved as one body. The undoped stacks' and crystalline oxides' values were calculated beforehand in the DFT code, with the same PAW files. A threshold shift is the vacuum step of a blank, which is the same stack with a layer of HfO₂, less this stack's.", "check_against_measurements": "This method missed its check: for six elements, differences between mean shifts were 0.32 V off, where 0.25 was allowed and predicting no change gives 0.44. That supports a large change's direction, and not its size. The other quantities are unchecked. No measured shift was compared for B. No measured shift was compared for In.", "limits": "There is no silicon channel, gate metal or fixed charge, and the layer was put at the interface by hand. The potentials have no explicit long-range electrostatics. PET-MAD's energies favour large dipoles more than r²SCAN's do, so it probably exaggerates differences between layers. The slab's free faces can set its gap. The melt's height is fixed by an assumed volume for each oxide, which the added thickness mostly repeats.", "note": "This is one small glass. Its step scatters from glass to glass by 0.6 to 1.2 V, depending on the layer, so only the mean of many is a prediction. A state's shares are as the DFT code divides it among the atoms, and another division would give other shares.", "zero_of_the_shifts": "The blank only adds HfO₂ to HfO₂, which should shift nothing, yet its vacuum step lies 0.26 ± 0.05 V from that of the stack with no layer, for an unknown cause. So the zero of these shifts is unsure by about that much, and those from the blank were mostly more negative than the measured ones. This layer's mean shift is negative from the blank and positive from the stack with no layer, so the calculation doesn't show which way it moves a threshold.", "threshold_shift_of_all_cells_V": {"mean": -0.153, "standard_error": 0.076, "cells": 126, "mean_from_the_stack_with_no_layer": 0.111}, "r2SCAN": {"vacuum_step_hafnia_less_silica_eV": -1.057, "slab_gap_eV": 3.784, "highest_filled_state_shares": {"Si": 0.04, "O": 0.94, "Hf": 0.0, "B": 0.0, "In": 0.01}, "lowest_empty_state_shares": {"Si": 0.01, "O": 0.43, "Hf": 0.53, "B": 0.01, "In": 0.02}, "threshold_shift_V": 0.661, "largest_force_left_eV_per_angstrom": 0.087, "dopants": {"B": {"effective_coordination_number": 3.13, "oxygen_bond_angstrom": 1.391, "share_of_its_oxygens_on_Si": 0.33, "share_of_its_oxygens_on_Hf": 0.67}, "In": {"effective_coordination_number": 4.56, "oxygen_bond_angstrom": 2.084, "share_of_its_oxygens_on_Si": 0.62, "share_of_its_oxygens_on_Hf": 0.38}}, "Si_O_Si_bridges": 40, "oxygens_on_one_Si": 17, "O_O_bonds": 0}, "structure_from_the_learned_potentials": {"cell_angstrom": [10.5, 10.5, 30.0], "elements": "Si O O Si Si Si Si O O Si Si O Si O O O O O O Si O O Si O O O O Si O Si O Si O O O O O O Si O O O Si O Si O Si Si O Si O Si Si O O Si O O O O O O O Si O Si O O O O O O O O O O Hf O O O O O O Hf Hf O Hf Hf Hf Hf O Hf O O Hf Hf Hf O O O O O O Hf Hf O O O O O O O Hf O O Hf O O O O O Hf O Hf O O O O O O O Hf O Hf O Hf Hf O O O Hf O Hf Hf O O B B O O O O B O In B O O In B O O B O", "tags": "11100111110010101000110110011010100010101011100001110010100110110111010111121121121111111211121121112122112111212211122121112212122112112111221111111111111111111111", "positions_angstrom": [[1.204, 10.479, 12.708], [4.037, 4.415, 10.945], [5.023, 8.703, 13.968], [3.596, 3.694, 6.81], [5.059, 10.08, 8.63], [8.852, 4.432, 12.07], [1.21, 6.672, 15.704], [8.355, 0.665, 11.679], [5.555, 10.294, 18.246], [5.311, 10.255, 13.677], [6.963, 6.134, 8.398], [6.933, 4.547, 8.688], [9.258, 9.856, 11.268], [4.485, 0.013, 5.42], [3.398, 6.736, 12.413], [4.47, 0.942, 7.934], [2.215, 10.179, 11.461], [0.477, 1.61, 8.077], [4.698, 9.013, 7.482], [1.615, 8.083, 7.269], [3.927, 9.252, 16.542], [10.338, 5.923, 9.5], [4.222, 6.594, 6.763], [10.035, 3.792, 11.057], [7.69, 3.77, 11.058], [10.227, 4.294, 7.419], [6.672, 10.283, 8.797], [5.777, 7.26, 14.016], [0.754, 1.504, 12.595], [5.058, 1.201, 6.417], [7.78, 4.184, 13.498], [3.952, 9.093, 6.019], [9.938, 10.313, 9.875], [4.401, 7.62, 5.482], [2.312, 8.982, 6.06], [0.42, 6.954, 7.197], [10.184, 6.303, 15.651], [8.428, 6.353, 7.695], [4.242, 3.168, 9.872], [5.656, 6.439, 7.505], [10.39, 9.563, 12.405], [4.059, 3.789, 8.358], [3.605, 0.388, 11.094], [3.39, 1.888, 10.474], [7.189, 3.26, 9.633], [4.502, 2.638, 5.966], [7.608, 0.792, 7.898], [0.862, 3.185, 7.894], [8.03, 2.126, 8.769], [7.558, 7.123, 11.338], [1.944, 10.198, 14.152], [0.567, 4.735, 10.318], [9.959, 5.845, 7.936], [2.048, 3.235, 6.794], [8.281, 8.569, 11.222], [10.395, 0.1, 8.331], [6.89, 6.884, 9.859], [1.39, 3.783, 9.321], [3.802, 5.15, 6.162], [4.365, 9.894, 10.054], [6.898, 10.255, 13.308], [8.996, 0.065, 7.469], [10.113, 4.515, 13.291], [3.063, 5.194, 11.965], [0.916, 9.347, 8.07], [6.766, 2.966, 13.902], [5.74, 2.59, 9.918], [6.406, 7.046, 12.537], [6.688, 1.162, 6.582], [1.609, 5.371, 11.342], [2.917, 7.122, 7.678], [8.662, 6.039, 11.774], [3.864, 1.942, 20.619], [1.58, 3.588, 19.99], [8.025, 4.505, 16.836], [6.819, 0.319, 24.58], [6.828, 6.162, 17.149], [4.442, 0.394, 12.488], [8.749, 6.096, 22.94], [1.343, 8.638, 19.872], [7.502, 2.076, 15.051], [10.013, 4.055, 22.199], [4.306, 6.476, 14.524], [7.637, 3.27, 18.527], [1.696, 4.607, 18.285], [3.424, 8.867, 18.66], [6.711, 0.864, 16.388], [3.714, 7.175, 17.288], [0.176, 2.45, 21.157], [5.347, 5.896, 23.45], [9.445, 7.666, 20.622], [5.598, 2.452, 21.695], [4.457, 4.285, 19.921], [3.66, 9.487, 23.408], [6.832, 10.202, 19.882], [10.427, 6.023, 21.598], [7.686, 7.674, 22.234], [3.46, 0.726, 17.78], [5.933, 2.534, 17.365], [8.271, 1.464, 17.626], [6.732, 4.897, 24.424], [0.878, 1.042, 16.665], [0.452, 7.596, 22.704], [5.579, 9.938, 23.39], [10.444, 7.664, 18.639], [6.671, 8.412, 20.607], [7.493, 2.762, 22.49], [6.419, 6.031, 21.698], [0.115, 2.959, 15.346], [3.957, 7.14, 21.318], [2.071, 2.559, 22.325], [9.811, 9.475, 17.617], [2.824, 0.63, 22.152], [6.145, 7.966, 23.56], [4.919, 5.474, 16.722], [2.806, 0.506, 15.724], [3.008, 6.118, 18.782], [6.465, 0.351, 21.773], [4.705, 4.182, 22.427], [6.866, 5.104, 19.011], [3.593, 6.627, 23.952], [2.96, 4.104, 21.405], [2.174, 5.403, 16.201], [10.035, 0.922, 18.484], [8.628, 9.353, 22.851], [9.972, 0.887, 22.295], [2.841, 2.392, 15.132], [8.984, 2.483, 24.529], [5.495, 7.305, 18.307], [1.92, 5.722, 21.917], [4.54, 1.373, 22.976], [5.207, 6.224, 20.053], [9.257, 2.637, 19.699], [8.261, 1.011, 23.411], [0.212, 5.8, 19.272], [10.296, 9.485, 21.517], [8.386, 4.138, 23.625], [8.807, 10.284, 19.864], [0.757, 0.758, 20.095], [6.381, 2.115, 19.804], [2.543, 7.754, 22.708], [1.538, 9.686, 22.456], [3.842, 4.172, 15.455], [4.403, 2.369, 18.685], [3.306, 9.903, 20.661], [8.489, 7.587, 17.66], [0.511, 2.373, 16.492], [3.193, 6.872, 13.758], [1.423, 7.61, 17.056], [6.627, 1.978, 12.638], [5.02, 0.579, 15.073], [5.416, 3.623, 14.458], [4.147, 9.918, 17.833], [7.659, 9.574, 16.509], [1.181, 3.161, 13.531], [2.672, 9.136, 19.777], [6.763, 6.91, 15.234], [2.016, 7.216, 14.38], [9.195, 4.557, 15.138], [8.596, 8.906, 17.182], [0.349, 3.055, 17.673], [2.873, 4.411, 13.424], [7.33, 0.805, 12.526], [3.241, 3.487, 17.514]]}, "structure_after_r2SCAN": {"cell_angstrom": [10.5, 10.5, 30.0], "elements": "Si O O Si Si Si Si O O Si Si O Si O O O O O O Si O O Si O O O O Si O Si O Si O O O O O O Si O O O Si O Si O Si Si O Si O Si Si O O Si O O O O O O O Si O Si O O O O O O O O O O Hf O O O O O O Hf Hf O Hf Hf Hf Hf O Hf O O Hf Hf Hf O O O O O O Hf Hf O O O O O O O Hf O O Hf O O O O O Hf O Hf O O O O O O O Hf O Hf O Hf Hf O O O Hf O Hf Hf O O B B O O O O B O In B O O In B O O B O", "tags": "11100111110010101000110110011010100010101011100001110010100110110111010111121121121111111211121121112122112111212211122121112212122112112111221111111111111111111111", "positions_angstrom": [[1.203, 10.567, 12.668], [4.044, 4.436, 10.918], [5.013, 8.834, 13.888], [3.596, 3.694, 6.81], [5.059, 10.08, 8.63], [8.836, 4.523, 12.012], [1.211, 6.842, 15.589], [8.36, 0.775, 11.646], [5.573, 10.462, 18.154], [5.31, 10.387, 13.623], [6.963, 6.134, 8.398], [6.933, 4.547, 8.688], [9.244, 9.945, 11.263], [4.485, 0.013, 5.42], [3.38, 6.818, 12.297], [4.47, 0.942, 7.934], [2.219, 10.18, 11.451], [0.477, 1.61, 8.077], [4.698, 9.013, 7.482], [1.615, 8.083, 7.269], [3.963, 9.406, 16.452], [10.356, 5.94, 9.491], [4.222, 6.594, 6.763], [10.0, 3.818, 11.019], [7.67, 3.825, 11.039], [10.227, 4.294, 7.419], [6.672, 10.283, 8.797], [5.773, 7.397, 13.93], [0.832, 1.609, 12.489], [5.058, 1.201, 6.417], [7.772, 4.324, 13.441], [3.952, 9.093, 6.019], [9.953, 10.353, 9.878], [4.401, 7.62, 5.482], [2.312, 8.982, 6.06], [0.42, 6.954, 7.197], [10.193, 6.443, 15.532], [8.428, 6.353, 7.695], [4.243, 3.174, 9.86], [5.656, 6.439, 7.505], [10.357, 9.685, 12.422], [4.059, 3.789, 8.358], [3.589, 0.417, 11.059], [3.361, 1.903, 10.418], [7.185, 3.263, 9.627], [4.502, 2.638, 5.966], [7.608, 0.792, 7.898], [0.862, 3.185, 7.894], [8.03, 2.126, 8.769], [7.554, 7.213, 11.284], [1.922, 10.316, 14.123], [0.561, 4.738, 10.297], [9.959, 5.845, 7.936], [2.048, 3.235, 6.794], [8.262, 8.666, 11.202], [10.395, 0.1, 8.331], [6.884, 6.937, 9.822], [1.39, 3.783, 9.321], [3.802, 5.15, 6.162], [4.365, 9.901, 10.056], [6.902, 10.378, 13.279], [8.996, 0.065, 7.469], [10.105, 4.618, 13.219], [3.078, 5.258, 11.907], [0.916, 9.347, 8.07], [6.779, 3.101, 13.853], [5.739, 2.591, 9.927], [6.392, 7.15, 12.462], [6.688, 1.162, 6.582], [1.598, 5.354, 11.334], [2.917, 7.122, 7.678], [8.656, 6.125, 11.703], [3.88, 2.157, 20.529], [1.604, 3.814, 19.883], [8.024, 4.671, 16.746], [6.844, 0.534, 24.467], [6.838, 6.341, 17.045], [4.431, 0.518, 12.445], [8.774, 6.311, 22.826], [1.341, 8.866, 19.758], [7.543, 2.235, 15.001], [10.038, 4.27, 22.085], [4.316, 6.601, 14.406], [7.647, 3.455, 18.432], [1.698, 4.809, 18.173], [3.433, 9.039, 18.563], [6.715, 1.025, 16.314], [3.728, 7.353, 17.169], [0.206, 2.67, 21.05], [5.372, 6.111, 23.336], [9.461, 7.874, 20.518], [5.614, 2.668, 21.592], [4.465, 4.482, 19.807], [3.685, 9.702, 23.294], [6.887, 10.435, 19.77], [10.45, 6.24, 21.497], [7.711, 7.889, 22.12], [3.484, 0.891, 17.692], [5.926, 2.716, 17.268], [8.245, 1.604, 17.588], [6.757, 5.112, 24.31], [0.912, 1.204, 16.61], [0.477, 7.812, 22.59], [5.604, 10.153, 23.276], [10.448, 7.863, 18.532], [6.712, 8.652, 20.489], [7.518, 2.977, 22.377], [6.451, 6.25, 21.581], [0.128, 3.07, 15.248], [3.989, 7.341, 21.206], [2.096, 2.774, 22.211], [9.804, 9.673, 17.532], [2.849, 0.846, 22.039], [6.17, 8.181, 23.446], [4.934, 5.652, 16.624], [2.818, 0.655, 15.649], [3.013, 6.304, 18.658], [6.49, 0.566, 21.659], [4.73, 4.398, 22.313], [6.885, 5.294, 18.926], [3.618, 6.842, 23.838], [2.979, 4.323, 21.299], [2.187, 5.588, 16.095], [10.061, 1.125, 18.393], [8.653, 9.568, 22.738], [9.997, 1.102, 22.182], [2.854, 2.529, 15.057], [9.009, 2.698, 24.416], [5.515, 7.486, 18.19], [1.945, 5.937, 21.804], [4.565, 1.588, 22.863], [5.244, 6.416, 19.936], [9.269, 2.852, 19.6], [8.286, 1.227, 23.297], [0.226, 6.01, 19.162], [10.321, 9.695, 21.42], [8.411, 4.354, 23.511], [8.866, 10.488, 19.807], [0.813, 1.013, 19.97], [6.39, 2.31, 19.702], [2.568, 7.97, 22.594], [1.563, 9.901, 22.342], [3.852, 4.327, 15.375], [4.404, 2.558, 18.588], [3.308, 10.112, 20.547], [8.51, 7.759, 17.544], [0.538, 2.527, 16.409], [3.199, 6.99, 13.642], [1.411, 7.794, 16.936], [6.626, 2.09, 12.616], [5.026, 0.732, 15.003], [5.437, 3.752, 14.416], [4.169, 10.081, 17.743], [7.661, 9.742, 16.411], [1.187, 3.278, 13.436], [2.673, 9.345, 19.662], [6.77, 7.078, 15.145], [2.046, 7.374, 14.277], [9.213, 4.674, 15.066], [8.607, 9.087, 17.082], [0.351, 3.234, 17.573], [2.896, 4.534, 13.392], [7.336, 0.923, 12.493], [3.236, 3.668, 17.42]]}, "run_times": ["melt and quench of 2 cells with the learned potential PET-MAD, 64 runs (164 atoms): 2,029 to 5,369 s each on 4 vCPUs (AMD EPYC, Intel Xeon).", "r²SCAN relaxation, 127 runs (164 atoms): 110 to 740 s each on 16 vCPUs (AMD EPYC, Intel Xeon).", "HSE06 single point, 4 runs (164 atoms): 589 to 679 s each on 16 vCPUs (AMD EPYC)."]}